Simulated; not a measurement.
{"formula": "TlNiFe2Cl8", "space_group": "Cm", "property": "band gap", "method": {"name": "HSE06, without phonons or spin–orbit coupling, but for the values that name the coupling", "program": "dft", "known_error": "In our tests on 44 magnetic insulators of 3d metals, HSE06 missed the measured gap, mostly an edge of absorption, by 0.7 eV on average, and was usually too wide."}, "notes": ["The least direct gap is taken within one spin.", "HSE06's band edges were sought on its k-mesh, at points where the ground state's bands lie at or near their edges, and where its own levels pointed to a narrower gap. So a place that symmetry doesn't fix is usually taken from those bands, and is only rough.", "That is with the moments along c, and is only an estimate, since a magnet's band edges may be other states in the two methods.", "Coordinates of k are in the reciprocal axes of the conventional cell.", "The remaining notes are on the crystal's structure and ground state.", "r²SCAN+U+rVV10 can choose the wrong magnetic order, or give one to a crystal that really has none.", "With a U, an order of the d orbitals can distort a crystal far more than it really does."], "caution": "The crystal's structure or ground state is in some doubt; see the notes after the results.", "structure": {"cell": {"a": 9.976, "b": 6.924, "c": 8.893, "beta": 98.55}, "sites": [["Tl", "2a", 0, 0, 0], ["Ni", "2a", 0.0191, 0, 0.4794], ["Fe", "2a", 0.4164, 0, 0.6891], ["Fe", "2a", 0.6514, 0, 0.2739], ["Cl", "2a", 0.2622, 0, 0.4818], ["Cl", "2a", 0.3364, 0, 0.9038], ["Cl", "2a", 0.6981, 0, 0.0336], ["Cl", "2a", 0.7892, 0, 0.5042], ["Cl", "4b", 0.0534, 0.2446, 0.6848], ["Cl", "4b", 0.4934, 0.2564, 0.2895]], "relaxed_in": "r²SCAN+U+rVV10 (U = 2.4 eV on Ni and 2.5 eV on Fe)", "starting_structure": "a calculated one from the Alexandria database"}, "values": {"band_gap_eV": 1.49, "gap_type": "indirect", "valence_top_at": "zone-boundary point k = (0.5, 0.5, −0.5)", "conduction_bottom_at": "near k = (1, 0.26, −0.47)", "least_direct_gap_eV": 1.52, "least_direct_gap_at": "near k = (0, 0.62, 0.5)", "band_gap_with_spin_orbit_eV": 1.48, "sizes_of_the_largest_moments_within_atomic_spheres_μB": {"Fe": 3.91, "Ni": 1.66, "Cl": 0.17}}, "ground_state": {"method": "r²SCAN+U+rVV10", "program": "dft", "energy_above_hull_meV_per_atom": 77, "band_gap_eV": 0.96, "band_gap_with_spin_orbit_eV": 0.96, "magnetic_order": "ferrimagnetic", "kind_of_order_is_decided_in_this_method": false}, "notes_on_the_results": {"notes": ["Both edges belong to the minority spin.", "The gap with spin–orbit coupling is HSE06's, less the 0.01 eV that the coupling takes from the gap in r²SCAN+U+rVV10 on this structure.", "The remaining notes are on the crystal's structure and ground state.", "The crystal's relaxation began in space group C2/m with 12 atoms in the primitive cell, and didn't keep that symmetry.", "The magnetic order is undecided, since the lowest states are too close to rank with confidence."]}, "run_times": {"this_property": ["HSE06 single point with band energies (12 atoms, 24 k-points, bands at 8 k-points, spin-polarised): 90 s on 16 vCPUs (Intel Xeon)."]}}